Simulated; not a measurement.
{"formula": "V12Al3Sb", "space_group": "Pmmm", "property": "plasma frequency and Fermi velocity", "method": {"name": "r²SCAN", "program": "The DFT code and BoltzTraP2 26.3.1", "known_error": "In our tests on 28 metals, its plasma frequencies missed the measured ones by 13% in the median and were mostly too high, most of all in the magnets Fe and FeSn, at 1.7 and 2.6 times the measured."}, "notes": ["BoltzTraP2 interpolated the bands from 689 irreducible k-points. The sums over the Fermi surface are at 300 K, without spin–orbit coupling. The plasma frequency is Drude's, unscreened. All electrons are taken to have one mean free path λ, which isn't calculated. Correlations that make electrons heavier are left out.", "These are the figures of the magnetic order that is given, and can change much with that order.", "The remaining notes are on the crystal's structure and ground state.", "r²SCAN can give a metal moments that are too large, or that the real one lacks, and can choose the wrong order."], "caution": "The crystal's structure or ground state is in some doubt; see the notes after the results.", "values": {"plasma_frequency_eV": 1.94, "rms_fermi_velocity_1e5_m_per_s": 1.31, "resistivity_times_mean_free_path_1e-16_ohm_m2": 19.0, "lowest_plasma_frequency_eV": 1.8, "highest_plasma_frequency_eV": 2.04, "resistivity_times_mean_free_path_along_best_axis_1e-16_ohm_m2": 17.7, "resistivity_times_mean_free_path_along_worst_axis_1e-16_ohm_m2": 20.9, "spin_polarisation_of_current_percent": -2}, "structure": {"cell": {"a": 4.859, "b": 4.823, "c": 9.643}, "sites": [["V", "2i", 0.253, 0, 0], ["V", "2j", 0.2353, 0, 0.5], ["V", "2r", 0, 0.5, 0.1201], ["V", "2r", 0, 0.5, 0.3689], ["V", "4v", 0.5, 0.2441, 0.2438], ["Al", "1f", 0.5, 0.5, 0], ["Al", "2q", 0, 0, 0.2493], ["Sb", "1h", 0.5, 0.5, 0.5]], "relaxed_in": "r²SCAN", "starting_structure": "a calculated one from the Alexandria database"}, "ground_state": {"method": "r²SCAN", "program": "dft", "energy_above_hull_meV_per_atom": 84, "magnetic_order": "ferrimagnetic", "kind_of_order_is_decided_in_this_method": false}, "notes_on_the_results": {"notes": ["The plasma frequency is 2.04 eV along c, 1.97 along b and 1.80 along a, with a root mean square of 1.94.", "The resistivity times λ is 17.7 × 10⁻¹⁶ Ω m² along c, 18.7 along b and 20.9 along a, with a harmonic mean of 19.0.", "The mean plasma frequency is 1.36 eV for the majority spin and 1.38 eV for the minority spin, which add in squares. In these sums the two spins have 0.59 and 0.59 states per eV and atom, with root-mean-square velocities of 1.30 and 1.33 × 10⁵ m/s. With one relaxation time, the current's spin polarisation is 2%, in favour of the minority spin.", "The remaining notes are on the crystal's structure and ground state.", "The magnetic order is undecided, since the lowest states are too close to rank with confidence.", "In its magnetic order, a distortion strains the crystal by up to 0.9% and shifts atoms by up to 0.06 Å, which is averaged out in the structure that is given."]}, "run_times": {"this_property": ["r²SCAN single point with band energies, 6 runs (16 atoms, 384 k-points, spin-polarised): from 78 s (bands at 95 k-points) to 2.4 min (bands at 320 k-points) on 16 vCPUs (AMD EPYC), summing to 11 min.", "BoltzTraP2, band interpolation and Boltzmann transport, 3 runs (16 atoms): from 7 s (30 bands, 95 irreducible k-points) to 9 s (32 bands, 689 irreducible k-points) on 4 vCPUs (AMD EPYC), summing to 24 s.", "Together these used 3.0 vCPU-hours."]}}